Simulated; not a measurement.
{"formula": "Cu3Ag", "space_group": "Cmcm", "property": "Bader charges", "method": {"name": "r²SCAN, with Bader's analysis of the density", "program": "our DFT code", "known_error": "In our tests on over 100 crystals, our DFT code's and VASP's mean charges of an element differed by 0.01 e in the median, and by about 0.3 e at most, in perchlorates, where our DFT code's match a calculation with all the electrons."}, "notes": ["A Bader charge is not an oxidation state: in a salt it's usually smaller, and in an alloy it also counts how the atoms share the space.", "Our own script averages the atoms' charges, and gives any maximum of the density on a bond between two like atoms of a non-metal or metalloid to those atoms.", "Electrons between the atoms, as in an electride, count as an atom's unless the density has a maximum there."], "caution": "The crystal's structure or ground state is in some doubt; see the notes after the results.", "structure": {"cell": {"a": 7.515, "b": 7.638, "c": 3.612}, "sites": [["Cu", "4c", 0, 0.1136, 0.25], ["Cu", "8g", 0.2415, 0.8782, 0.25], ["Ag", "4c", 0, 0.6346, 0.25]], "relaxed_in": "r²SCAN", "starting_structure": "a calculated one from the Open Quantum Materials Database"}, "values": {"mean_charges_e": {"Cu": 0.05, "Ag": -0.14}, "mean_basin_volumes_Å3": {"Cu": 12.0, "Ag": 15.7}}, "ground_state": {"method": "r²SCAN", "program": "our DFT code", "energy_above_hull_meV_per_atom": 96, "magnetic_order": "none"}, "notes_on_the_results": {"notes": ["The remaining notes are on the crystal's structure and ground state.", "Another structure of this formula, one from OQMD in space group P4/nmm, lies 38 meV per atom below the crystal."]}, "run_times": {"this_property": ["Our DFT code, r²SCAN single point with Bader charges (8 atoms, 900 k-points): 27 s on 4 vCPUs (AMD EPYC)."]}}